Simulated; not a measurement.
{"formula": "TiWCu", "space_group": "P4/nmm", "property": "surface energy and work function", "of": {"face": "(1 0 0)", "termination": "TiWCu, with TiWCu at 1.57 Å beneath it as cut"}, "method": {"name": "r²SCAN on a slab", "program": "dft", "known_error": "In our r²SCAN tests, work functions were 0.2 eV too low on average and up to 0.7 (37 faces of 16 crystals), and five elements' mean surface energies within 21% of measurement; compounds' are untested."}, "notes": ["The surface stress is rough: in our test on one face of a metal, it went from 0.8 to 1.9 N/m with the mesh and the thickness.", "The slab is bare and stoichiometric. A learned potential (PET-OMat) chose its cut and starting positions, from which r²SCAN relaxed it. A reconstruction may have been missed, and no other thickness was tried.", "The values leave out spin–orbit coupling."], "values": {"surface_energy_J_per_m2": 2.95, "work_function_eV": 3.94, "tensile_surface_stress_averaged_over_directions_N_per_m": 2.6, "outer_atoms_move_out_from_slab_middle_A": {"Ti": -0.06, "W": -0.13, "Cu": -0.09}}, "structure": {"origin_choice": 2, "cell": {"a": 3.145, "c": 8.843}, "sites": [["Ti", "2c", 0.25, 0.25, 0.231], ["W", "2c", 0.25, 0.25, 0.5866], ["Cu", "2c", 0.25, 0.25, 0.9282]], "relaxed_in": "r²SCAN", "starting_structure": "a calculated one from the Alexandria database", "slab": {"atoms": 30, "thickness_A": 15.7, "surface_cell": {"a": 3.14, "b": 8.84, "gamma": 90.0}}}, "ground_state": {"method": "r²SCAN", "program": "dft", "energy_above_hull_meV_per_atom": 0, "magnetic_order": "none"}, "notes_on_the_results": {"notes": ["The cut breaks 14.4 Ti–Cu (2.63 Å), 14.4 Ti–W (2.75 Å), 14.4 W–W (2.70 to 3.14 Å), 7.2 Cu–Cu (2.56 Å) and 7.2 Ti–Ti (3.14 Å) bonds per nm², for the two new faces together.", "Another cut of this face gives 3.06 J/m²."]}, "run_times": {"this_property": ["The learned potential PET-OMat, first guess at the structure, which DFT may not use (6 atoms): 12 s on 4 vCPUs (AMD EPYC).", "The learned potential PET-OMat, screening and relaxations of candidate slabs, 3 runs (at most 112 atoms): from 33 s (1 face) to 3.0 min (13 faces) on 16 vCPUs (AMD EPYC), summing to 4.1 min.", "r²SCAN relaxation in a fixed cell (12 atoms, 144 k-points, cell with vacuum, 4 steps): 41 s on 4 vCPUs (Intel Xeon 6975P-C).", "r²SCAN relaxation in a fixed cell, 3 runs (cell with vacuum): from 52 s (30 atoms, 60 k-points, 6 steps) to 2.6 min (60 atoms, 36 k-points, 7 steps) on 16 vCPUs, summing to 4.4 min.", "r²SCAN single point, 4 runs: from 15 s (6 atoms, 2,592 k-points) to 74 s (6 atoms, 2,376 k-points) on 4 vCPUs, summing to 2.7 min.", "r²SCAN single point, 4 runs: from 27 s (12 atoms, 1,512 k-points) to 2.4 min (60 atoms, 72 k-points, cell with vacuum) on 16 vCPUs (AMD EPYC), summing to 4.2 min.", "Together these used 3.6 vCPU-hours.", "These runs were for 4 cuts of its faces together."]}}